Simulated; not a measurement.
{"kind": "the pinning of a ferroelectric domain wall by a point defect", "material": "ZrO₂", "phase": "the polar orthorhombic phase (Pca2₁), with its long axis a, its polar and spacer layers of oxygen stacked along b, and its polar axis c. Its non-polar parent is taken as the cubic fluorite", "condition": "on its own relaxed lattice", "wall": "180° wall on (010), with the tetragonal pattern kept and the polar layers in register", "domains": "B is A under the operation (−a,b,−c) about a cation's site of the cubic fluorite. The tetragonal pattern is the oxygen columns' alternating shift along a.", "route": "As the wall moves, each oxygen stays within its own tetrahedron of cations.", "defect": "Al in place of Zr paired with a vacancy of O, with a charge of +1", "site": "at (0, 0, 0) and (0.25, −0.25, −0.25) of the non-polar parent's cell. The oxygen's site has 3 cation neighbours in A and 3 in B", "method": "Plane-wave PAW DFT at 0 K, with no applied field and no zero-point energy, in our DFT code, whose builds are named with the runs below. The main method is r²SCAN+rVV10, on whose forces the structures were relaxed. The periodic cell has 264 sites and two walls, and is 56 Å long. Its vectors are held at the clean cell's, midway through a step. The defect repeats every 7.3 Å along the wall, one to 54 Å², and every energy is for that area. A uniform background balances its charge, with no correction. Its images make a charged sheet, whose field can attract a wall that is more polarisable than a domain. One wall was put at 4 places, 5.1 Å apart. At each, the defect began on its own site, wherever the switching had carried that, and its diffusion wasn't searched. Deep in a domain the defect lies 15.9 Å or more from either wall. Each time DFT relaxed it, the learned potential PET-MAD then relaxed 11 shaken copies, and DFT tried the lowest other forms that it found, and those from the wall's other places, if any. PET-MAD also relaxed up to 24 starts each time with one nearby oxygen moved by about 1 Å. DFT tried up to three low forms from those, and any like forms from the other places, short of a hop, which lowered 1 of the 6 structures, by up to 0.05 eV. Switching carries one part of the defect along, and a wall that leaves it behind wasn't calculated. At its lowest place, the host's moves and any empty site count from a clean cell whose wall lies only about there, which can shift them by 0.1 Å or more. A climbing elastic band joins each place to the next. It began on the clean wall's path, and on another too where PET-MAD found a lower one from other orders of the moving rows. The values in r²SCAN, PBEsol, LDA and HSE06 are single points on the main method's structures, stretched to each one's own lattice, which tend to agree better than separate relaxations would. At this wall the LDA can favour the form halfway through a step, where it usually has no point. So its barriers, which count from a band's ends, can lie far under its highest climbs, as they did by 21 to 69% in three alloys that are rich in Zr. Our DFT code's energies are on a shifted 2×2×1 k-mesh, at a cutoff of 540 eV (510 in HSE06). Its search for lower electronic states was on for each of those points, which were closed shells, without spin.", "numerical_checks": "For 55 cases in AlN, GaN and ZnO, a cell of 1.5 or 2 times the area, with longer columns, changed 54 bindings by 0.012 eV on average (7% of their mean size, and 0.15 eV at most, though some under 0.04 eV rose by half or more), and one by 0.22 eV, or 46% (GaN's N vacancy with a charge of +3, which took another form in the wider cell). But the barrier through the defect, less the clean wall's, fell in 46 of the 47 that have one, on average by about 100% of its mean size, and in nine enough to change its sign. For three defects in PbTiO₃, at 2.25 times the area, those two changes were 27% and 87%. For six at HfO₂'s Pbca wall, at twice the area, they were 7% and 104%, and for a charged vacancy the second changed sign. At another of HfO₂'s (010) walls three bindings fell by 8 to 38%, most for a charged vacancy that had held the wall partway through a step. So barriers, and such bindings, hold only for the cell that is named. Other walls of fluorites, and the niobates, hadn't been compared so. In 16 cases VASP's bindings on the same structures differed by 4% on average. Three times as many shaken copies changed none of 15 defects in AlN, HfO₂ and PbTiO₃ by over 1 meV, but shakes can miss a lower form altogether. Only fluorites can have had such starts, and the method says if they did. ", "series": ["The 180° wall on (010), with the tetragonal pattern kept and the polar layers in register, moving so that each oxygen stays within its own tetrahedron of cations, in ZrO₂, on its own relaxed lattice, with a defect at (0, 0, 0) and (0.25, −0.25, −0.25) of the non-polar parent's cell, in a supercell of 264 sites, changing the defect", "The 180° wall on (010), with the tetragonal pattern kept and the polar layers in register, moving so that each oxygen stays within its own tetrahedron of cations, with Al in place of a cation paired with a vacancy of O, with a charge of +1, at (0, 0, 0) and (0.25, −0.25, −0.25) of the non-polar parent's cell, in a supercell of 264 sites, changing the crystal"], "lab_check": "No measured wall energy, barrier or binding energy was found for HfO₂ or ZrO₂, so these values are unchecked. Of the first twelve 180° walls calculated in Hf₀.₅Zr₀.₅O₂, the main method's lowest is the one that is locally Pbca, which is the one that has been imaged (PMC8814215). That is a weak test, since earlier calculations agree. A preprint's line scans find more La at two of HfO₂'s walls than in the domains (arXiv:2603.15041), and our mark, set beforehand, was that La paired with a vacancy binds by over 0.05 eV at more than half of the walls. It does so at four of the six that were calculated, one of them by only 0.07 eV, and the other two give no binding, since the vacancy hops. That too is weak, as it tests only a sign, and our rule for telling a hop was settled after those runs.", "doubts": ["The defect's own distortion blurs where the wall lies, so the wall's places are only numbered, as the bands join them. A wall can slide as it relaxes, and several starts can end as one, so the numbered places needn't be those where it was put, nor evenly spaced."], "frame": "The wall lies in the xy plane, with the domain A above it and B below, and a step moves it upwards, so that B grows. From the non-polar parent, A's cations are shifted against its anions towards +x, and B's towards −x, and at a 90° wall both towards +z as well. A row is a line of atoms along x.", "meanings": "The binding energy is how far the lowest of the wall's places lies below the defect deep in the domain that it prefers. It's about zero or negative for a defect that repels the wall. It's counted from the named site, and another may be far lower even in a domain. The highest climb is the largest rise from any place to a later one as the wall passes, where steps beyond those calculated are taken to have the clean barrier.", "binding_energy_eV": {"r²SCAN+rVV10": 0.25, "r²SCAN": 0.315, "PBEsol": 0.199, "LDA": 0.158, "HSE06": 0.366}, "energy_deep_in_B_less_that_deep_in_A_eV": {"r²SCAN+rVV10": -0.166, "r²SCAN": -0.152, "PBEsol": -0.101, "LDA": -0.109, "HSE06": -0.107}, "clean_wall's_barrier_eV": {"r²SCAN+rVV10": 0.096, "r²SCAN": 0.056, "PBEsol": 0.098, "LDA": 0.174, "HSE06": 0.041}, "highest_climb_to_pass_the_defect_upwards_and_downwards_eV": {"r²SCAN+rVV10": [0.345, 0.512], "r²SCAN": [0.372, 0.524], "PBEsol": [0.297, 0.399], "LDA": [0.394, 0.441], "HSE06": [0.406, 0.513]}, "agreement": "The methods agree on the sign of the defect's binding energy to the wall, and span 57% of the largest value. The methods agree on the sign of the highest climb to pass the defect, in the harder direction, less the clean wall's barrier, and span 43% of the largest value.", "as_the_wall_passes": {"states": ["defect deep in A", "wall at place 1", "top of band 1", "wall at place 2", "top of band 2", "wall at place 3", "defect deep in B"], "energies_eV": {"r²SCAN+rVV10": [0.0, -0.416, -0.36, -0.385, -0.097, -0.159, -0.166], "r²SCAN": [0.0, -0.467, -0.407, -0.445, -0.222, -0.248, -0.152], "PBEsol": [0.0, -0.295, -0.269, -0.3, -0.028, -0.102, -0.101], "LDA": [0.0, -0.267, -0.233, -0.248, 0.127, -0.02, -0.109], "HSE06": [0.0, -0.472, -0.419, -0.459, -0.266, -0.281, -0.107]}}, "in_r²SCAN+rVV10": {"clean_wall_energy_mJ_per_m2": 309, "single_domain": {"lattice_Å": {"a": 5.271, "b": 5.06, "c": 5.083}, "change_of_polarisation_as_the_wall_passes_by_Berry_phases_µC_per_cm2": 107.4}, "deep_in_A": {"Al in place of Zr": {"distances_to_the_nearest_counter_ions_Å": [1.9, 1.9, 1.94, 2.05, 2.08, 2.1, 3.31, 3.39], "Bader_charge": 2.59}, "a vacancy of O": {"distances_of_the_nearest_counter_ions_from_the_empty_site_Å": [2.29, 2.36, 2.4, 3.13]}, "from_the_first_part_to_the_second_Å": [-2.02, 0.59, -1.16], "furthest_move_of_a_host_atom": "O, by 0.41 Å"}, "deep_in_B": {"Al in place of Zr": {"distances_to_the_nearest_counter_ions_Å": [1.81, 1.87, 1.88, 1.89, 1.97, 3.05, 3.23, 3.53], "Bader_charge": 2.59}, "a vacancy of O": {"distances_of_the_nearest_counter_ions_from_the_empty_site_Å": [2.11, 2.44, 2.44, 3.26]}, "from_the_first_part_to_the_second_Å": [-0.57, 0.99, -2.16], "furthest_move_of_a_host_atom": "O, by 0.95 Å"}, "at_the_lowest_of_the_wall's_places": {"Al in place of Zr": {"distances_to_the_nearest_counter_ions_Å": [1.77, 1.79, 1.81, 1.82, 2.81, 2.82, 2.91, 3.4], "Bader_charge": 2.56}, "a vacancy of O": {"distances_of_the_nearest_counter_ions_from_the_empty_site_Å": [2.24, 2.52, 2.55, 2.69]}, "from_the_first_part_to_the_second_Å": [-1.55, 1.41, -1.68], "furthest_move_of_a_host_atom": "O, by 0.50 Å"}}, "from_the_last_filled_level_to_the_first_empty_one_on_the_k-mesh_deep_in_A_deep_in_B_and_at_the_lowest_place_eV": {"about": "The charged sheet bends the bands across this cell, which can narrow these by 1 eV or more, and in a squat cell its images can widen them. So they're neither the crystal's gap nor a lone defect's level.", "r²SCAN+rVV10": [3.63, 3.75, 3.76], "HSE06": [4.69, 4.8, 4.85], "with_the_walls_and_no_defect": {"r²SCAN+rVV10": 4.56, "HSE06": 5.69}}, "structure_in_r²SCAN+rVV10": {"about": "The atoms within 3.9 Å of the first-named part of the defect at the lowest of the wall's places, in Å from it.", "atoms": ["Al 0.000 0.000 0.000", "O 0.793 1.342 0.842", "O -1.556 -0.589 0.668", "O 0.870 -0.562 -1.479", "O 0.901 -1.248 0.969", "O -1.723 -1.221 -1.860", "O -1.759 2.004 0.913", "O 1.018 2.029 -1.817", "Zr 2.131 0.393 2.188", "Zr 2.135 -2.221 -0.310", "Zr -0.448 -2.282 2.202", "O 0.649 -0.538 3.298", "Zr -2.859 0.364 2.047", "O 3.402 -0.628 0.848", "Zr 2.106 0.449 -2.928", "Zr -2.868 -2.229 -0.463", "Zr -0.395 3.047 2.108", "Zr -0.339 -2.286 -2.951", "Zr 2.214 3.043 -0.463", "O -1.729 -3.281 0.887"]}, "run_times": ["r²SCAN+rVV10 relaxation of the unit cell in our DFT code, with starts or steps proposed by the learned potential PET-MAD, and its Berry phases (12 atoms): 42 s on 8 vCPUs (AMD EPYC).", "r²SCAN+rVV10 relaxations and elastic bands of a clean wall in our DFT code, with starts or steps proposed by the learned potential PET-MAD and a rough term for long-range fields (132 atoms): 6,799 s on 16 vCPUs (Intel Xeon).", "r²SCAN+rVV10 single points in our DFT code, with a search for lower electronic states, 3 runs (132 to 264 atoms): 1,105 to 8,499 s each on 16 vCPUs (Intel Xeon, Intel Xeon 6975P-C).", "r²SCAN+rVV10 relaxations and elastic bands of the clean wall in the defect's cell, in our DFT code, with starts or steps proposed by the learned potential PET-MAD (264 atoms): 3,686 s on 32 vCPUs (Intel Xeon).", "r²SCAN+rVV10 relaxations of the defect with the wall at one place, in our DFT code, with starts or steps proposed by the learned potential PET-MAD, 6 runs (263 atoms): 675 to 1,600 s each on 16 vCPUs (Intel Xeon).", "r²SCAN+rVV10 relaxations in our DFT code, where the defect's forms at the wall's places differed, from each other's, 2 runs (263 atoms): 1,373 to 4,562 s each on 16 vCPUs (Intel Xeon).", "a search by the learned potential PET-MAD for forms of the defect with one anion moved far, and r²SCAN+rVV10 relaxations in our DFT code of any low ones, 6 runs (263 atoms): 255 to 559 s each on 16 vCPUs (AMD EPYC, Intel Xeon).", "r²SCAN+rVV10 elastic bands of one step of the wall, in our DFT code, with starts or steps proposed by the learned potential PET-MAD, 2 runs (263 atoms): 4,013 to 4,848 s each on 16 vCPUs (Intel Xeon).", "r²SCAN relaxation of the unit cell in our DFT code, with starts or steps proposed by the learned potential PET-MAD, and its Berry phases (12 atoms): 49 s on 8 vCPUs (AMD EPYC).", "r²SCAN single points in our DFT code, with a search for lower electronic states, 2 runs (263 to 264 atoms): 2,445 to 5,057 s each on 16 vCPUs (Intel Xeon).", "PBEsol relaxation of the unit cell in our DFT code, with starts or steps proposed by the learned potential PET-MAD, and its Berry phases (12 atoms): 51 s on 8 vCPUs (AMD EPYC).", "PBEsol single points in our DFT code, with a search for lower electronic states, 2 runs (263 to 264 atoms): 599 to 852 s each on 16 vCPUs (Intel Xeon).", "LDA relaxation of the unit cell in our DFT code, with starts or steps proposed by the learned potential PET-MAD, and its Berry phases (12 atoms): 42 s on 8 vCPUs (AMD EPYC).", "LDA single points in our DFT code, with a search for lower electronic states, 2 runs (263 to 264 atoms): 465 to 482 s each on 16 vCPUs (AMD EPYC, Intel Xeon).", "HSE06 relaxation of the unit cell in our DFT code, with starts or steps proposed by the learned potential PET-MAD (12 atoms): 51 s on 8 vCPUs (AMD EPYC).", "HSE06 single points in our DFT code, with a search for lower electronic states, 2 runs (263 to 264 atoms): 11,315 to 19,560 s each on 32 vCPUs (Intel Xeon)."]}